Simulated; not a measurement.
{"formula": "K2Ag2PbF6", "space_group": "C2/m", "property": "orbital make-up of the electronic states", "method": {"name": "r²SCAN, with Löwdin's projections of the states", "program": "our DFT code", "known_error": "In our tests on 61 crystals, our DFT code and VASP agreed within 0.05 eV on a centre and 1 point on a share nine times in ten, but another choice of orbitals often changes a share by 10 to 60% of itself, and typically moves a centre by 0.1 eV, or by 0.3 for an early metal's d and 0.7 for a metal's p."}, "notes": ["Our DFT code projects the states on free atoms' orbitals, made orthogonal by Löwdin's method, and our own script averages over energy, so counts and shares are approximate.", "A shell's centre is the mean energy of the middle 80% of its filled states, over all its element's atoms, and its marks are the means around their 10% and 90% points. Its count includes its share of the bonds, so a formally empty shell has one too.", "What a shell has below the lowest energy that is counted, as in the 2s bands of N, O and F, is left out, so its count can be short.", "Energies are from the valence-band top, and states are counted down to −12 eV, or −17 for K 3p and Pb 6s. A shell may have gaps between its marks, so its centre is a mean and needn't be a level. Weight in a distant band can pull a mark far out, and the centre too.", "The shares of the highest filled and the lowest empty state are means over any states that are degenerate with them. Those within 0.3 eV can differ, since a flatter band nearby can outweigh that state.", "These states are calculated without spin–orbit coupling, which would split Pb 6p.", "The remaining notes are on the crystal's structure and ground state.", "r²SCAN puts Cu's and Ag's filled d levels too high, so such a compound's gap is typically 1 to 2 eV too narrow, and can close.", "With spin–orbit coupling a gap in r²SCAN is usually too narrow, so it needn't be nearer the real one than the gap without."], "caution": "Some of these results are doubtful; see the notes after them.", "values": {"filled_shells": {"K 3p": {"electrons_per_atom": 6.0, "centre_eV": -11.6, "lower_mark_eV": -11.7, "upper_mark_eV": -11.5}, "Ag 4d": {"electrons_per_atom": 9.9, "centre_eV": -1.42, "lower_mark_eV": -3.5, "upper_mark_eV": -0.4}, "Pb 6s": {"electrons_per_atom": 1.9, "centre_eV": -5.06, "lower_mark_eV": -6.9, "upper_mark_eV": -0.4}, "Pb 6p": {"electrons_per_atom": 0.7, "centre_eV": -3.76, "lower_mark_eV": -4.6, "upper_mark_eV": -2.0}, "F 2p": {"electrons_per_atom": 5.7, "centre_eV": -3.04, "lower_mark_eV": -4.1, "upper_mark_eV": -1.3}}, "shares_within_0.3_eV_of_the_valence_band_top_percent": {"F 2p": 43, "Ag 4d": 39, "Pb 6s": 13, "the rest": 5}, "shares_within_0.3_eV_of_the_conduction_band_bottom_percent": {"Pb 6p": 22, "F 2p": 14, "Ag 4d": 5, "Pb 6s": 2, "the rest": 58}, "shares_of_the_highest_filled_state_percent": {"F 2p": 50, "Ag 4d": 30, "Pb 6s": 13, "the rest": 7}, "shares_of_the_lowest_empty_state_percent": {"Pb 6p": 24, "F 2p": 13, "Ag 4d": 6, "the rest": 57}}, "structure": {"cell": {"a": 11.871, "b": 6.208, "c": 6.118, "beta": 115.42}, "sites": [["K", "4i", 0.2347, 0, 0.6564], ["Ag", "4i", 0.4189, 0, 0.2571], ["Pb", "2a", 0, 0, 0], ["F", "4i", 0.2171, 0, 0.068], ["F", "8j", 0.0787, 0.2607, 0.3315]], "relaxed_in": "r²SCAN", "starting_structure": "a calculated one from the Alexandria database"}, "ground_state": {"method": "r²SCAN", "program": "our DFT code", "energy_above_hull_meV_per_atom": 86, "magnetic_order": "none"}, "notes_on_the_results": {"notes": ["The highest energy at which K 3p holds most of the states is −11.50 eV, and the next band begins 4.55 eV above that.", "The rest of the states lies in shells that aren't named, such as most elements' outer s, or in no orbital, as between the atoms. At the conduction-band bottom it is so large that the named shells are a poor description. Most metals' empty p shells aren't projected on, so their neighbours' counts and shares take in part of that weight."]}, "run_times": {"this_property": ["Our DFT code, r²SCAN single point with density of states (11 atoms, 5×5×5 k-mesh, 1,210-point k-mesh for the density of states): 44 s on 16 vCPUs (Intel Xeon)."]}}